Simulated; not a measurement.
{"formula": "BaTi4O9", "space_group": "Pmmn", "property": "vacancy", "of": {"defect": "Ti vacancy", "site": ["Ti", "4e", 0.25, 0.538, 0.695], "charge": 0}, "method": {"name": "r²SCAN supercell, relaxed in a fixed cell", "program": "dft", "known_error": "In 25 pure metals the vacancy's energy was 0.3 eV from the measured one on average and up to 1.1 eV off, and five vacancies other than O's in compounds with a gap were 0.2 to 1.1 eV too low; no alloy or metallic compound was checked, and of magnetic compounds only two oxides, whose O vacancies were 0.3 and 0.9 eV too high."}, "notes": ["Those differ slightly, which adds to the error of any difference between the runs, and can by itself fail a check.", "It is in a supercell of 112 atoms that repeats every 9.9 Å.", "In the compound the chemical potential of Ti is at most its element's, and wherever it is lower, the vacancy costs less by as much.", "Only the neutral defect was calculated, though in a crystal with a gap a charged one may cost less.", "An element's sites are numbered in the order in which the structure lists them.", "The remaining notes are on the crystal's structure and ground state.", "In a wide-gap oxide of Ti, V, Nb, Ta, Mo or W, the gap in r²SCAN is typically 0 to 15% below the measured edge of absorption, by our tests."], "caution": "Some of these results are doubtful; see the notes after them.", "structure": {"origin_choice": 2, "cell": {"a": 3.786, "b": 14.571, "c": 6.323}, "sites": [["Ba", "2a", 0.25, 0.25, 0.2118], ["Ti", "4e", 0.25, 0.538, 0.695], ["Ti", "4e", 0.25, 0.6284, 0.248], ["O", "2b", 0.25, 0.75, 0.1604], ["O", "4e", 0.25, 0.0104, 0.3485], ["O", "4e", 0.25, 0.0994, 0.7593], ["O", "4e", 0.25, 0.5956, 0.938], ["O", "4e", 0.25, 0.6511, 0.5431]], "relaxed_in": "r²SCAN", "starting_structure": "a calculated one from the Materials Project"}, "values": {"formation_energy_with_its_atom_put_in_its_element_eV": 12.15, "the_same_with_no_atom_moved_eV": 16.88, "element_as": "ω-Ti (space group P6/mmm, lower in r²SCAN than its usual form)", "change_of_net_moment_muB": 2.0}, "ground_state": {"method": "r²SCAN", "program": "dft", "energy_above_hull_meV_per_atom": 9, "magnetic_order": "none"}, "notes_on_the_results": {"notes": ["Of the sites that DFT relaxed, the cheapest is Ti1.", "Relaxing moves the nearest atoms: 5 O by between 0.66 Å inwards and 0.47 Å outwards. The distances that shorten by 0.4 Å or more, to under 3.6 Å, are 1 O–O from 2.62 to 1.21 Å, 1 Ba–O from 3.61 to 3.15 Å, 2 O–Ti from 3.95 to 3.50 Å, 1 O–O from 4.16 to 3.22 Å and 1 O–O from 4.03 to 3.53 Å.", "The crystal's gap in r²SCAN is 3.23 eV, and the vacancy leaves 2.0 empty states in it, about 1.4 eV above the valence band.", "Many real oxides, nitrides and halides trap a hole on one or two anions beside a cation's vacancy, and a functional without exact exchange tends to spread it. So such a vacancy's empty levels may lie much deeper in the gap, and nothing here shows that it is a shallow acceptor.", "A learned potential (PET-OMat) gave DFT its first guess. It also pushed the atoms around this vacancy to look for other minima, and the lowest that it reached in that way led DFT to the form that counts. Such a search can miss a still lower one. Six further starting structures for DFT, on one of the sites, had a new bond or two between the vacancy's anions. Those gave no clearly lower form. Also relaxed: Ti1 from a starting structure with bonded anions, 0.34 eV higher (its largest move is O's 1.60 Å, its shortest new contact is O–O at 1.43 Å and its highest filled level lies about 0.7 eV above the valence band); Ti1 from a starting structure with bonded anions, 0.84 eV higher (its largest move is O's 1.07 Å and its shortest new contact is O–O at 1.21 Å); Ti1 from a starting structure with bonded anions, 0.90 eV higher (its largest move is O's 1.23 Å, its shortest new contact is O–O at 1.36 Å and its highest filled level lies about 1.2 eV above the valence band); Ti1 from a starting structure with bonded anions, 2.57 eV higher; Ti1 from the undistorted crystal, 3.45 eV higher; Ti1 from a starting structure with bonded anions, 3.80 eV higher. A further site was relaxed only with that potential, which can't rule out Ti2."]}, "run_times": {"this_property": ["The learned potential PET-OMat, relaxations of a supercell with a vacancy (111 atoms, 2 defect positions): 3.9 min on 16 vCPUs (AMD EPYC).", "r²SCAN relaxation in a fixed cell, 13 runs (4 k-points): from 33 s (112 atoms, 7 steps) to 4.2 min (111 atoms, spin-polarised, 19 steps) on 16 vCPUs (AMD EPYC), summing to 28 min.", "r²SCAN single point, 16 runs (111 atoms, spin-polarised): from 39 s (4 k-points) to 2.0 min (16 k-points) on 16 vCPUs (AMD EPYC), summing to 15 min.", "r²SCAN single point, 2 runs (28 atoms): 8 s (16 k-points) and 15 s (64 k-points) on 4 vCPUs (AMD EPYC).", "r²SCAN single point, 3 runs (111 atoms, 4 k-points, spin-polarised): 1.8 to 3.6 min each on 16 vCPUs (AMD EPYC), summing to 7.8 min.", "Together these used 15 vCPU-hours.", "Its runs, timed or not, include those on the perfect crystal, but not any shared ones behind its element's energy."]}}